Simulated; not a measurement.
{"formula": "VIr", "space_group": "Cmmm", "property": "optical response and colour of a metal", "method": {"name": "r²SCAN", "program": "dft", "known_error": "In our tests on 21 metals, its reflectance near 633 nm missed the measured one by 4 percentage points in the median, but by 19 to 28 in copper, TiN and AuAl₂, and in an earlier test by 38 in VN."}, "notes": ["The spectrum is that of independent particles, without local fields or spin–orbit coupling. The free electrons' damping isn't calculated, but taken as 0.1 eV. The transitions between bands are smeared by 0.1 eV, and their lifetimes, which would smooth peaks and dips, are left out.", "A reflectance is a flat surface's at normal incidence, and the colour is that of its mirror reflection in daylight. They and ε are means over polarisations. The film is free-standing and has that mean ε, and the sunlight is AM1.5G. The sphere is far smaller than the wavelength, and a value for a range is a mean over photon energy. The dip is the lowest clear local minimum from 390 to 750 nm, and its place is only rough.", "These are the figures of the magnetic order that is given, and can change much with that order. The plasma energy and colour can be far off if the moments are false.", "The lowest plasmon is taken as the first energy at which ε₁ rises through zero with an ε₂ under 2, or under 5 if that zero is sharp. The strongest peak of energy loss can lie far higher. Over 8 eV ε₁ often grazes zero, so the plasmon can be many eV wide, and another zero could have counted. Its energy hasn't been tested against measurement.", "The remaining notes are on the crystal's structure and ground state.", "A crystal with this formula and space group has been made, but this one began from another, predicted structure, and needn't have the same arrangement of atoms."], "caution": "The crystal's structure or ground state is in some doubt; see the notes after the results.", "values": {"unscreened_plasma_energy_of_free_electrons_eV": 3.46, "least_unscreened_plasma_energy_over_polarisations_eV": 2.98, "polarisation_of_plasmon_and_onset": "along c", "lowest_plasmon_eV": 12.74, "interband_onset_eV": null, "reflectance_percent": {"450 nm": 63, "550 nm": 62, "633 nm": 61, "650 nm": 61}, "permittivity_at_633_nm": {"ε1": 12, "ε2": 39}, "dip_in_reflectance": {"wavelength_nm": 610, "reflectance_percent": 61}, "interband_ε2": {"0.5 eV": 74, "0.75 eV": 52, "1 eV": 57, "1.25 eV": 41, "1.5 eV": 41, "2 eV": 39, "3 eV": 34, "5 eV": 12}, "colour_CIELAB": {"L*": 83, "a*": -1, "b*": -1, "C*": 1}, "sunlight_absorbed_by_an_opaque_piece_percent": 37, "daylight_through_a_10_nm_film_percent": 9, "width_of_hyperbolic_range_eV": 0.0, "absorption_of_a_small_sphere_in_water_um2_per_um3": {"400 to 700 nm": 6.7, "700 to 1350 nm": 2.7}, "mean_interband_ε2_from_800_to_2500_nm": 51}, "structure": {"cell": {"a": 7.141, "b": 7.741, "c": 3.966}, "sites": [["V", "2a", 0, 0, 0], ["V", "2b", 0.5, 0, 0], ["V", "4j", 0, 0.2148, 0.5], ["Ir", "4e", 0.25, 0.25, 0], ["Ir", "4h", 0.2779, 0, 0.5]], "relaxed_in": "r²SCAN", "starting_structure": "a calculated one from the Alexandria database"}, "ground_state": {"method": "r²SCAN", "program": "dft", "energy_above_hull_meV_per_atom": 27, "magnetic_order": "antiferromagnetic"}, "notes_on_the_results": {"notes": ["The free electrons' plasma energy is 3.46 eV (3.0 along a, 3.3 along b and 4.0 along c). The plasmon is given for light polarised along c, where the crystal conducts best. That polarisation's ε₁ first rises through zero at 0.56 eV, but with an ε₂ of 78 that is too damped to count as a plasmon. The lowest zero that is sharp, or has little loss, is the plasmon at 12.74 eV.", "For light polarised along c, the ε₂ of the transitions between bands is already over 1 at 0.3 eV, the lowest energy that is looked at, so no onset is given. A clear window, in which it stays under 1 just above the plasmon, is looked for only where the plasmon lies under 5 eV.", "The absorption of a small sphere of it in water has no strong, clear peak between 0.5 and 5 eV, but rises to 40 μm² per μm³ by 5 eV. The sphere's plasmon needs ε₁ near −3.5 and a small ε₂.", "From 2.43 eV to 2.88 eV, ε₁ is negative for one polarisation and positive for another, and that is the widest of several such stretches. But to count as hyperbolic it has to be larger in size than ε₂ in both, and no such range is 0.05 eV wide. Within that stretch it comes nearest at 2.64 eV, where ε is −1.7 + 37i along a, 2.3 + 33i along b and −2.5 + 37i along c.", "The remaining notes are on the crystal's structure and ground state.", "The crystal lies 27 meV per atom above another structure of this formula, a measured one (COD 2310206) in space group Cmmm too but with its atoms arranged differently.", "DFT often gives a metal weak moments that the real one lacks, so this one's may not be real."]}, "run_times": {"this_property": ["r²SCAN single point with independent-particle optics (8 atoms, 784 k-points, 392-point k-mesh for the optics, 137 bands, k·p interpolation between the k-points, spin-polarised): 2.4 min on 16 vCPUs (Intel Xeon)."]}}